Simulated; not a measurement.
{"formula": "HfTa2Te6", "space_group": "C2/m", "property": "magnetic moments under pressure", "method": {"name": "r²SCAN+rVV10, from cells of slightly less and more volume with the shape and atoms relaxed, at 0 K", "program": "dft", "known_error": "In our tests of r²SCAN on three strongly magnetic metals, the net moment's fall with pressure was within 12% of the measured one in two of them, but three times too small in YFe₂, and in 29 crystals whose d ln m/d ln V was 1 or more, another meta-GGA found no magnetic order in half, and typically differed by a factor of two in the rest."}, "notes": ["Its molecules, chains or layers are only weakly bound to one another, so the modulus, and any slope per GPa, is rough.", "The values leave out spin–orbit coupling."], "caution": "The crystal's structure or ground state is in some doubt; see the notes after the results.", "structure": {"cell": {"a": 15.1, "b": 3.779, "c": 9.521, "beta": 110.59}, "sites": [["Hf", "2a", 0, 0, 0], ["Ta", "4i", 0.3232, 0, 0.6475], ["Te", "4i", 0.031, 0, 0.3145], ["Te", "4i", 0.3131, 0, 0.3535], ["Te", "4i", 0.3533, 0, 0.9644]], "relaxed_in": "r²SCAN+rVV10", "starting_structure": "a calculated one, made by putting other elements into a structure from the Materials Project or the Crystallography Open Database and relaxing it with the learned potential PET-OMat"}, "values": {"log_moment_slope_with_log_volume": 6.18, "hydrostatic_bulk_modulus_GPa": 28.8}, "ground_state": {"method": "r²SCAN+rVV10", "program": "dft", "energy_above_hull_meV_per_atom": 41, "magnetic_order": "ferromagnetic", "kind_of_order_is_decided_in_this_method": false}, "notes_on_the_results": {"notes": ["With 2% less and more volume (steps of 0.02 in ln V), and the shape and atoms relaxed, in the same magnetic order, the pressure changes by +0.63 and −0.52 GPa, which is a bulk modulus of 28.8 GPa. Each 1% of volume changes a by 0.55%, b by 0.19% and c by 0.40%, and the angles too.", "The integral of the spin density's size, which is 0.09 μB per atom, changes by −10.88% when squeezed and by +13.86% when stretched, so d ln m/d ln V is 6.18. The net moment changes by −0.063 and +0.079 μB per formula unit.", "The remaining notes are on the crystal's structure and ground state.", "The magnetic order is undecided, since the lowest states are too close to rank with confidence. DFT often gives a metal weak moments that the real one lacks, so this one's may not be real."]}, "run_times": {"this_property": ["r²SCAN+rVV10 relaxation in a fixed cell, 9 runs (9 atoms, 441 k-points, spin-polarised): from 54 s (4 steps) to 2.2 min (5 steps) on 16 vCPUs, summing to 13 min."]}}